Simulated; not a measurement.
{"formula": "MnPd6In3", "space_group": "P2_1/m", "property": "relaxed structure and formation energy", "method": {"name": "r²SCAN", "program": "dft", "known_error": "On magnetic metals in our tests, it missed measured formation enthalpies by 0.08 eV per atom and volumes by 2% on average. Its competing phases and elements may have used any of our builds. Put on one zero, their energies agreed within 0.13 meV per atom in nine of ten, but about one magnetic run in fifty ended in another state."}, "notes": ["A learned potential took the relaxation's first steps, and DFT finished it. No distortion of lower symmetry was looked for, except any that an order of spins or orbitals brings, so the crystal may be unstable against one.", "The hull is built from a list of measured and predicted phases of these elements, in the same method. Most of those were relaxed by a learned potential and then loosely by DFT, which in a few left the potential's cell as it was.", "In our tests the cohesive energies of 22 transition metals missed by 0.4 eV per atom on average, and a compound carries its elements' errors in proportion.", "The states at the Fermi level are averaged over about 0.1 eV.", "A label such as Pd1 counts that element's sites, in the structure's order.", "The formation energy is relative to antiferromagnetic δ-Mn (lower in r²SCAN than its usual form), fcc Pd (ferromagnetic in r²SCAN, unlike the real metal; the moments lower that metal by about 10 meV per Pd atom) and tetragonal In.", "Our list of phases has no other structure of this formula, so none was compared.", "A non-collinear magnetic order, of which none was calculated, may be lower.", "r²SCAN can give a metal moments that are too large, or that the real one lacks, and can choose the wrong order."], "values": {"formation_energy_eV_per_atom": -0.522, "energy_above_hull_meV_per_atom": 50, "cohesive_energy_eV_per_atom": 4.03, "band_gap_eV": 0.0, "states_at_fermi_level_per_eV_per_atom": 0.31, "unenhanced_sommerfeld_coefficient_mJ_per_K2_per_mol_of_atoms": 0.74, "density_g_per_cm3": 10.51, "volume_Å3_per_atom": 16.4, "magnetic_order": "antiferromagnetic", "kind_of_order_is_decided_in_this_method": true, "net_moment_μB_per_formula_unit": 0.0, "dimensions_of_bonding": 3, "is_polar": false, "nearest_neighbours_Å": {"Mn–Pd": 2.67, "Pd–In": 2.68}, "neighbours": {"Mn": "8 Pd at 2.67 to 2.77 Å, 2 In at 2.97 and 3.04 Å and 2 Mn at 3.05 Å [anticuboctahedron]", "Pd1 and Pd4": "3 Mn at 2.70 to 2.77 Å, 4 In at 2.76 to 2.92 Å and 5 Pd at 2.88 to 3.04 Å [anticuboctahedron]", "Pd2": "1 Mn at 2.71 Å, 5 In at 2.74 to 2.91 Å and 6 Pd at 2.80 to 3.04 Å [anticuboctahedron]", "Pd3": "7 In at 2.75 to 2.93 Å and 5 Pd at 2.88 to 2.97 Å [anticuboctahedron]", "Pd5": "4 In (1 at 2.77, 1 at 2.84 and 2 at 2.97 Å) and 8 Pd at 2.80 to 2.94 Å [anticuboctahedron]", "Pd6": "1 Mn at 2.67 Å, 4 In (1 at 2.68, 2 at 2.77 and 1 at 2.79 Å) and 7 Pd at 2.81 to 3.00 Å [anticuboctahedron]", "In1": "11 Pd at 2.77 to 2.97 Å and 1 In at 3.10 Å [anticuboctahedron]", "In2": "9 Pd at 2.74 to 2.88 Å, 1 Mn at 3.04 Å and 2 In at 3.09 Å [anticuboctahedron]", "In3": "8 Pd at 2.68 to 2.91 Å, 1 Mn at 2.97 Å and 3 In (2 at 3.09 and 1 at 3.10 Å) [anticuboctahedron]"}, "lowest_mixture_of_other_formulas": [{"formula": "Pd5In3", "space_group": "Pbam", "share_of_atoms": 0.8, "formation_energy_eV_per_atom": -0.579, "structure_is_from": "the Materials Project"}, {"formula": "MnPd", "space_group": "P4/mmm", "share_of_atoms": 0.2, "formation_energy_eV_per_atom": -0.544, "structure_is_from": "the Materials Project"}], "energy_above_that_mixture_meV_per_atom": 50}, "structure": {"cell": {"a": 7.608, "b": 4.649, "c": 10.012, "beta": 112.18}, "sites": [["Mn", "2e", 0.0444, 0.25, 0.4196], ["Pd", "2e", 0.1415, 0.25, 0.7081], ["Pd", "2e", 0.3334, 0.25, 0.3234], ["Pd", "2e", 0.5364, 0.25, 0.923], ["Pd", "2e", 0.7496, 0.25, 0.5138], ["Pd", "2e", 0.8425, 0.25, 0.8207], ["Pd", "2e", 0.9359, 0.25, 0.1333], ["In", "2e", 0.2151, 0.25, 0.0163], ["In", "2e", 0.4603, 0.25, 0.6203], ["In", "2e", 0.6407, 0.25, 0.2178]], "relaxed_in": "r²SCAN", "before_relaxation": {"source": "a calculated one from the Alexandria database", "space_group": "P2_1/m", "cell": {"a": 7.645, "b": 4.71, "c": 10.075, "beta": 112}, "sites": [["Mn", "2e", 0.0461, 0.25, 0.4154], ["Pd", "2e", 0.1405, 0.25, 0.703], ["Pd", "2e", 0.3358, 0.25, 0.3217], ["Pd", "2e", 0.5358, 0.25, 0.9219], ["Pd", "2e", 0.7531, 0.25, 0.5121], ["Pd", "2e", 0.8428, 0.25, 0.818], ["Pd", "2e", 0.9365, 0.25, 0.1304], ["In", "2e", 0.2162, 0.25, 0.0146], ["In", "2e", 0.46, 0.25, 0.6184], ["In", "2e", 0.6431, 0.25, 0.2172]]}}, "run_times": {"relaxation_and_ground_state": ["The learned potential PET-OMat, first guess at the structure, which DFT may not use (20 atoms): 11 s on 4 vCPUs (Intel Xeon).", "r²SCAN single point (20 atoms, 36 k-points, spin-polarised): 25 s on 4 vCPUs (AMD EPYC).", "r²SCAN single point, 14 runs (spin-polarised): from 26 s (20 atoms, 140 k-points, light settings) to 2.6 min (20 atoms, 270 k-points) on 16 vCPUs (Intel Xeon), summing to 18 min.", "r²SCAN relaxation, 4 runs (20 atoms, spin-polarised): from 1.8 min (120 k-points, 5 steps) to 2.4 min (270 k-points, 4 steps) on 16 vCPUs (Intel Xeon), summing to 8.4 min.", "r²SCAN single point with band energies (20 atoms, 270 k-points, bands at 216 k-points, spin-polarised): 5.0 min on 16 vCPUs (Intel Xeon).", "Together these used 8.4 vCPU-hours."]}}